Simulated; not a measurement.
{"formula": "CaTi2IrO8", "space_group": "Cmmm", "property": "orbital make-up of the electronic states", "method": {"name": "r²SCAN, with Löwdin's projections of the states", "program": "our DFT code", "known_error": "In our tests on 61 crystals, our DFT code and VASP agreed within 0.05 eV on a centre and 1 point on a share nine times in ten, but another choice of orbitals often changes a share by 10 to 60% of itself, and typically moves a centre by 0.1 eV, or by 0.3 for an early metal's d and 0.7 for a metal's p."}, "notes": ["Our DFT code projects the states on free atoms' orbitals, made orthogonal by Löwdin's method, and our own script averages over energy, so counts and shares are approximate.", "A shell's centre is the mean energy of the middle 80% of its filled states, over all its element's atoms, and its marks are the means around their 10% and 90% points. Its count includes its share of the bonds, so a formally empty shell has one too.", "What a shell has below the lowest energy that is counted, as in the 2s bands of N, O and F, is left out, so its count can be short.", "Energies are from the valence-band top, and states are counted down to −12 eV. A shell may have gaps between its marks, so its centre is a mean and needn't be a level. Weight in a distant band can pull a mark far out, and the centre too.", "The shares of the highest filled and the lowest empty state are means over any states that are degenerate with them. Those within 0.3 eV can differ, since a flatter band nearby can outweigh that state.", "The rest of the states lies in shells that aren't named, such as most elements' outer s, or in no orbital, as between the atoms. Most metals' empty p shells aren't projected on, so their neighbours' counts and shares take in part of that weight.", "The empty d shell of Ca is projected on for the shares, and not for the counts.", "The d shell of Ca is wide enough to take in part of the neighbours' states, so its weight in the filled states can be too high.", "These states are calculated without spin–orbit coupling, which would split Ir 5d, and could mix or swap the make-up of the band edges.", "The remaining notes are on the crystal's structure and ground state.", "The ground state's two gaps alone don't show whether spin–orbit coupling has inverted the bands.", "The magnetic orders were compared without spin–orbit coupling, which is strong on Ir, and can change which is lowest.", "r²SCAN can choose the wrong magnetic order, or give one to a crystal that really has none."], "caution": "The crystal's structure or ground state is in some doubt; see the notes after the results.", "structure": {"cell": {"a": 6.522, "b": 6.732, "c": 6.237}, "sites": [["Ca", "2a", 0, 0, 0], ["Ti", "4l", 0, 0.5, 0.2387], ["Ir", "2d", 0, 0, 0.5], ["O", "4i", 0, 0.3254, 0], ["O", "4j", 0, 0.2896, 0.5], ["O", "8o", 0.2107, 0, 0.2874]], "relaxed_in": "r²SCAN", "starting_structure": "a calculated one from the Alexandria database"}, "values": {"filled_shells": {"Ti 3d": {"electrons_per_atom": 1.9, "centre_eV": -3.93, "lower_mark_eV": -6.2, "upper_mark_eV": -2.0}, "Ir 5d": {"electrons_per_atom": 6.1, "centre_eV": -5.24, "lower_mark_eV": -7.2, "upper_mark_eV": -0.7}, "O 2p": {"electrons_per_atom": 4.9, "centre_eV": -3.36, "lower_mark_eV": -6.2, "upper_mark_eV": -1.3}}, "shares_within_0.3_eV_of_the_valence_band_top_percent": {"O 2p": 62, "Ir 5d": 32, "Ti 3d": 4, "Ca 3d": 1, "the rest": 1}, "shares_within_0.3_eV_of_the_conduction_band_bottom_percent": {"Ir 5d": 44, "O 2p": 44, "Ti 3d": 10, "Ca 3d": 1, "the rest": 2}, "shares_of_the_highest_filled_state_percent": {"O 2p": 68, "Ir 5d": 30, "Ca 3d": 1, "the rest": 1}, "shares_of_the_lowest_empty_state_percent": {"Ir 5d": 45, "O 2p": 37, "Ti 3d": 17, "the rest": 2}}, "ground_state": {"method": "r²SCAN", "program": "our DFT code", "energy_above_hull_meV_per_atom": 105, "magnetic_order": "antiferromagnetic"}, "notes_on_the_results": {"notes": ["The remaining notes are on the crystal's structure and ground state.", "Without a U, the gap in r²SCAN of a compound with moments on an open d shell can be several times too narrow."]}, "run_times": {"this_property": ["Our DFT code, r²SCAN single point with density of states, 2 runs (24 atoms, 5×5×5 k-mesh, 10×10×10 k-mesh for the density of states, spin-polarised): 50 to 51 s each on 16 vCPUs (AMD EPYC).", "Of these, the runs added for the analysis of the shells (methods run: r²SCAN) used 13 vCPU-minutes.", "Of these, the runs added for the analysis of the band edges (methods run: r²SCAN) used 14 vCPU-minutes.", "A calculation may also rest on runs that weren't added for it."]}}